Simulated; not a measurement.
{"formula": "SrSi", "space_group": "Immm", "property": "plasma frequency and Fermi velocity", "method": {"name": "r²SCAN", "program": "The DFT code and BoltzTraP2 26.3.1", "known_error": "In our tests on 28 metals, its plasma frequencies missed the measured ones by 13% in the median and were mostly too high, most of all in the magnets Fe and FeSn, at 1.7 and 2.6 times the measured."}, "notes": ["BoltzTraP2 interpolated the bands from 476 irreducible k-points. The sums over the Fermi surface are at 300 K, without spin–orbit coupling. The plasma frequency is Drude's, unscreened. All electrons are taken to have one mean free path λ, which isn't calculated. Correlations that make electrons heavier are left out.", "These are the figures of the magnetic order that is given, and can change much with that order.", "The remaining notes are on the crystal's structure and ground state.", "A real form can lie above another if it is made at high pressure or temperature. DFT can also misrank two forms, as r²SCAN puts rutile above anatase, and hcp Co above bcc.", "r²SCAN can give a metal moments that are too large, or that the real one lacks, and can choose the wrong order."], "structure": {"cell": {"a": 4.82, "b": 12.894, "c": 18.033}, "sites": [["Sr", "2a", 0, 0, 0], ["Sr", "2c", 0.5, 0.5, 0], ["Sr", "4g", 0, 0.2916, 0], ["Sr", "4j", 0.5, 0, 0.3292], ["Sr", "8l", 0, 0.1661, 0.1877], ["Si", "4j", 0.5, 0, 0.1423], ["Si", "8l", 0, 0.1796, 0.3709], ["Si", "8l", 0, 0.3444, 0.4321]], "relaxed_in": "r²SCAN", "starting_structure": "a calculated one from the Materials Project"}, "values": {"plasma_frequency_eV": 1.55, "rms_fermi_velocity_1e5_m_per_s": 3.08, "resistivity_times_mean_free_path_1e-16_ohm_m2": 68.2, "lowest_plasma_frequency_eV": 0.97, "highest_plasma_frequency_eV": 2.05, "resistivity_times_mean_free_path_along_best_axis_1e-16_ohm_m2": 40.4, "resistivity_times_mean_free_path_along_worst_axis_1e-16_ohm_m2": 150, "spin_polarisation_of_current_percent": -11}, "ground_state": {"method": "r²SCAN", "program": "dft", "energy_above_hull_meV_per_atom": 48, "magnetic_order": "ferromagnetic", "kind_of_order_is_decided_in_this_method": false}, "notes_on_the_results": {"notes": ["The plasma frequency is 2.05 eV along a, 1.45 along b and 0.97 along c, with a root mean square of 1.55.", "The resistivity times λ is 40.4 × 10⁻¹⁶ Ω m² along a, 79.4 along b and 150 along c, with a harmonic mean of 68.2.", "The mean plasma frequency is 1.04 eV for the majority spin and 1.15 eV for the minority spin, which add in squares. In these sums the two spins have 0.12 and 0.15 states per eV and atom, with root-mean-square velocities of 3.08 and 3.08 × 10⁵ m/s. With one relaxation time, the current's spin polarisation is 11%, in favour of the minority spin.", "The remaining notes are on the crystal's structure and ground state.", "The crystal lies 48 meV per atom above another structure of this formula, a measured one (COD 1538529) in space group Cmcm."]}, "run_times": {"this_property": ["r²SCAN single point with band energies, 7 runs (20 atoms, 160 k-points, spin-polarised): from 31 s (bands at 31 k-points) to 95 s (bands at 476 k-points) on 16 vCPUs (AMD EPYC), summing to 7.5 min.", "BoltzTraP2, band interpolation and Boltzmann transport, 4 runs (20 atoms): from 2 s (15 bands, 31 irreducible k-points) to 4 s (17 bands, 476 irreducible k-points) on 4 vCPUs (AMD EPYC), summing to 11 s.", "Together these used 2.0 vCPU-hours."]}}